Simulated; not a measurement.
{"formula": "TlAgTcBr6", "space_group": "P312", "property": "magnetic ground state among collinear orders", "method": {"name": "r²SCAN+rVV10", "program": "dft", "known_error": "On insulators without a U in our tests, it told rightly whether a magnet has a net moment or is an antiferromagnet in 124 of 135, missed measured ordered moments by 0.4 μB on average, and gave an order to 9 of 22 that really have none. Its competing phases and elements may have used any of our builds. Put on one zero, their energies agreed within 0.13 meV per atom in nine of ten, but about one magnetic run in fifty ended in another state."}, "notes": ["The moments are spins alone, and a site's is that within a sphere whose radius is about 0.4 of its atom's shortest bond. That holds only a third to three quarters of a 4d or 5d ion's spin.", "The values with spin–orbit coupling rest on a further run, with no atom moved and the spins started along c. All the others leave it out.", "Without a U, the gap in r²SCAN+rVV10 of a compound with moments on an open d shell can be several times too narrow."], "caution": "Some of these results are doubtful; see the notes after them.", "structure": {"cell": {"a": 7.058, "c": 6.655}, "sites": [["Tl", "1a", 0, 0, 0], ["Ag", "1d", "1/3", "2/3", 0.5], ["Tc", "1f", "2/3", "1/3", 0.5], ["Br", "6l", 0.387, 0.0338, 0.7211]], "relaxed_in": "r²SCAN+rVV10", "starting_structure": "a calculated one from the Alexandria database"}, "values": {"magnetic_order": "antiferromagnetic", "kind_of_order_is_decided_in_this_method": true, "net_moment_μB_per_formula_unit": 0.0, "site_moments_μB": {"Tc": [2.14, -2.14], "Br": [0.03, -0.03]}, "with_spin_orbit": {"sizes_of_spin_moments_μB": {"Tc": 2.14}}, "without_it_on_the_same_k_points": {"sizes_of_spin_moments_μB": {"Tc": 2.15}}, "list_of_orders": [{"order": "the ground state's order (spins opposed in all of the Tc–Tc pairs at 6.68 Å and 2/3 at 7.06 Å)", "energy_meV_per_magnetic_atom": -13.9}, {"order": "spins opposed in none of the Tc–Tc pairs at 6.68 Å and 2/3 at 7.06 Å", "energy_meV_per_magnetic_atom": -9.0}, {"order": "spins opposed in all of the Tc–Tc pairs at 6.68 Å and none at 7.06 Å", "energy_meV_per_magnetic_atom": -7.4}, {"order": "parallel spins", "energy_meV_per_magnetic_atom": 0}]}, "ground_state": {"method": "r²SCAN+rVV10", "program": "dft", "energy_above_hull_meV_per_atom": 64}, "notes_on_the_results": {"notes": ["By their coarse meshes of k-points, the list's energies can be several meV off.", "Spins are opposed in all of the Tc–Tc pairs at 6.65 Å and in 2/3 at 7.06 Å. The spins form alternating (101) layers, 4.5 Å apart. With its spins parallel, the net moment is 3.00 μB per formula unit, which counts the spin outside the spheres too.", "This is the lowest state found from five collinear starts. The list's distances and energies, per Tc, are from rougher runs with fewer k-points, on the structure relaxed from parallel spins. With the two compared states relaxed and with the full k-points, this state lies 14.1 meV per Tc below parallel spins. The list leaves out the state without moments, which lies at +1304.", "In its magnetic order, a distortion strains the crystal by up to 0.9% and shifts atoms by up to 0.03 Å, which is averaged out in the structure that is given."]}}